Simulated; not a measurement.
{"formula": "Na5CeO5", "space_group": "C2/m", "property": "orbital make-up of the electronic states", "method": {"name": "r²SCAN, with Löwdin's projections of the states", "program": "our DFT code", "known_error": "In our tests on 61 crystals, our DFT code and VASP agreed within 0.05 eV on a centre and 1 point on a share nine times in ten, but another choice of orbitals often changes a share by 10 to 60% of itself, and typically moves a centre by 0.1 eV, or by 0.3 for an early metal's d and 0.7 for a metal's p."}, "notes": ["Our DFT code projects the states on free atoms' orbitals, made orthogonal by Löwdin's method, and our own script averages over energy, so counts and shares are approximate.", "A shell's centre is the mean energy of the middle 80% of its filled states, over all its element's atoms, and its marks are the means around their 10% and 90% points. Its count includes its share of the bonds, so a formally empty shell has one too.", "What a shell has below the lowest energy that is counted, as in the 2s bands of N, O and F, is left out, so its count can be short.", "Energies are from the Fermi level, and states are counted down to −12 eV. A shell may have gaps between its marks, so its centre is a mean and needn't be a level. Weight in a distant band can pull a mark far out, and the centre too.", "Densities of states are of both spins, and are converged to about 5%, except beside narrow peaks and in dips. Those at the Fermi level are averaged over about 0.1 eV, so beside a steep edge they take in its tail.", "The rest of the states lies in shells that aren't named, such as most elements' outer s, or in no orbital, as between the atoms. Most metals' empty p shells aren't projected on, so their neighbours' counts and shares take in part of that weight.", "The d shell of Ce is wide enough to take in part of the neighbours' states, so its weight in the filled states and at the Fermi level can be too high.", "These states are calculated without spin–orbit coupling, which would split Ce 4f.", "The remaining notes are on the crystal's structure and ground state.", "r²SCAN leaves the 4f electron of trivalent Ce at the Fermi level, which can make an insulator a metal. A partly filled 4f shell has several states in r²SCAN, and a calculation can end in one that is up to 0.1 eV per atom above the lowest.", "Without a U, r²SCAN can turn an insulating oxide or halide with moments into a metal.", "r²SCAN can give a metal moments that are too large, or that the real one lacks, and can choose the wrong order."], "caution": "The crystal's structure or ground state is in some doubt; see the notes after the results.", "structure": {"cell": {"a": 10.963, "b": 4.642, "c": 6.612, "beta": 108.51}, "sites": [["Na", "2a", 0, 0, 0], ["Na", "4i", 0.3039, 0, 0.1715], ["Na", "4i", 0.3205, 0, 0.6433], ["Ce", "2c", 0, 0, 0.5], ["O", "2d", 0, 0.5, 0.5], ["O", "4i", 0.1423, 0, 0.3324], ["O", "4i", 0.1536, 0, 0.8152]], "relaxed_in": "r²SCAN", "starting_structure": "a calculated one from the Alexandria database"}, "values": {"filled_shells": {"Ce 5d": {"electrons_per_atom": 1.6, "centre_eV": -2.2, "lower_mark_eV": -2.7, "upper_mark_eV": -1.4}, "Ce 4f": {"electrons_per_atom": 0.9, "centre_eV": -0.96, "lower_mark_eV": -1.7, "upper_mark_eV": -0.2}, "O 2p": {"electrons_per_atom": 5.0, "centre_eV": -1.3, "lower_mark_eV": -2.4, "upper_mark_eV": -0.5}}, "states_at_the_fermi_level_per_eV_per_atom": 0.5, "mean_states_per_eV_per_atom_in_ranges_from_the_fermi_level": {"−1.5 to 0 eV": 1.06, "−0.3 to 0 eV": 0.43, "0 to 0.3 eV": 0.3, "0 to 1.5 eV": 0.06}, "shares_at_the_fermi_level_percent": {"O 2p": 81, "Ce 4f": 11, "the rest": 7}, "states_at_the_fermi_level_per_eV_per_atom_of_its_element": {"Ce 5d": 0.008, "Ce 4f": 0.63, "O 2p": 0.9}}, "ground_state": {"method": "r²SCAN", "program": "our DFT code", "energy_above_hull_meV_per_atom": 33, "magnetic_order": "ferromagnetic", "kind_of_order_is_decided_in_this_method": false}, "notes_on_the_results": {"notes": ["Within 1.5 eV of the Fermi level the density of states, per eV and atom and averaged over about 0.1 eV, is highest (1.50) at −1.00 eV. It stays above half of that from −1.93 to −0.38 eV, which reaches beyond those 1.5 eV. Within 1.5 eV of the Fermi level it is lowest (0.000) at +1.35 eV.", "The remaining notes are on the crystal's structure and ground state.", "The magnetic order is undecided, since the lowest states are too close to rank with confidence.", "The ground state's Fermi level lies about 0.2 eV below a gap of about 2.3 eV, with 1 hole between them for every 11 atoms."]}, "run_times": {"this_property": ["Our DFT code, r²SCAN single point with density of states (11 atoms, 486 k-points, 2,816-point k-mesh for the density of states, spin-polarised): 2.7 min on 16 vCPUs (Intel Xeon)."]}}